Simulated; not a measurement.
{"formula": "FeGaAl", "space_group": "I4mm", "property": "orbital make-up of the electronic states", "method": {"name": "r²SCAN, with Löwdin's projections of the states", "program": "our DFT code", "known_error": "In our tests on 61 crystals, our DFT code and VASP agreed within 0.05 eV on a centre and 1 point on a share nine times in ten, but another choice of orbitals often changes a share by 10 to 60% of itself, and typically moves a centre by 0.1 eV, or by 0.3 for an early metal's d and 0.7 for a metal's p."}, "notes": ["Our DFT code projects the states on free atoms' orbitals, made orthogonal by Löwdin's method, and our own script averages over energy, so counts and shares are approximate.", "A shell's centre is the mean energy of the middle 80% of its filled states, over all its element's atoms, and its marks are the means around their 10% and 90% points. Its count includes its share of the bonds, so a formally empty shell has one too.", "Energies are from the Fermi level, and states are counted down to −12 eV, or −17 for Ga 4s, Ga 4p and Al 3p. A shell may have gaps between its marks, so its centre is a mean and needn't be a level. Weight in a distant band can pull a mark far out, and the centre too.", "Densities of states are of both spins, and are converged to about 5%, except beside narrow peaks and in dips. Those at the Fermi level are averaged over about 0.1 eV, so beside a steep edge they take in its tail.", "The rest of the states lies in shells that aren't named, such as most elements' outer s, or in no orbital, as between the atoms. Most metals' empty p shells aren't projected on, so their neighbours' counts and shares take in part of that weight.", "The remaining notes are on the crystal's structure and ground state.", "r²SCAN puts the magnetic metals Cr, Fe and Co too low in energy beside many of their compounds, so one that has been made can seem unstable, most of all where that element is among its competing phases.", "r²SCAN can give a metal moments that are too large, or that the real one lacks, and can choose the wrong order."], "caution": "The crystal's structure or ground state is in some doubt; see the notes after the results.", "values": {"filled_shells": {"Fe 3d": {"electrons_per_atom": 7.0, "centre_eV": -1.71, "lower_mark_eV": -3.7, "upper_mark_eV": -0.6}, "Ga 4s": {"electrons_per_atom": 1.0, "centre_eV": -6.84, "lower_mark_eV": -10.6, "upper_mark_eV": -1.7}, "Ga 4p": {"electrons_per_atom": 2.3, "centre_eV": -4.12, "lower_mark_eV": -8.7, "upper_mark_eV": -0.9}, "Al 3p": {"electrons_per_atom": 2.2, "centre_eV": -4.38, "lower_mark_eV": -9.4, "upper_mark_eV": -0.9}}, "states_at_the_fermi_level_per_eV_per_atom": 0.033, "mean_states_per_eV_per_atom_in_ranges_from_the_fermi_level": {"−1.5 to 0 eV": 0.92, "−0.3 to 0 eV": 0.29, "0 to 0.3 eV": 0.016, "0 to 1.5 eV": 0.38}, "shares_at_the_fermi_level_percent": {"Fe 3d": 36, "Al 3p": 28, "Ga 4p": 24, "Ga 4s": 3, "the rest": 10}, "states_at_the_fermi_level_per_eV_per_atom_of_its_element": {"Fe 3d": 0.035, "Ga 4s": 0.003, "Ga 4p": 0.023, "Al 3p": 0.028}}, "structure": {"cell": {"a": 3.069, "c": 8.237}, "sites": [["Fe", "2a", 0, 0, 0], ["Ga", "2a", 0, 0, 0.3421], ["Al", "2a", 0, 0, 0.6576]], "relaxed_in": "r²SCAN", "starting_structure": "a calculated one from the Alexandria database"}, "ground_state": {"method": "r²SCAN", "program": "our DFT code", "energy_above_hull_meV_per_atom": 68, "magnetic_order": "antiferromagnetic"}, "notes_on_the_results": {"notes": ["Within 1.5 eV of the Fermi level the density of states, per eV and atom and averaged over about 0.1 eV, is highest (1.63) at −0.70 eV. It stays above half of that from −1.23 to −0.53 eV. Within 1.5 eV of the Fermi level it is lowest (0.015) at +0.15 eV.", "The remaining notes are on the crystal's structure and ground state.", "In its magnetic order, a distortion strains the crystal by up to 0.3%, which is averaged out in the structure that is given."]}, "run_times": {"this_property": ["Our DFT code, r²SCAN single point with density of states (6 atoms, 648 k-points, 4,335-point k-mesh for the density of states, spin-polarised): 31 s on 16 vCPUs (AMD EPYC)."]}}